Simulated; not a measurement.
{"formula": "Mg7Zn3", "space_group": "C2/m", "property": "orbital make-up of the electronic states", "method": {"name": "r²SCAN, with Löwdin's projections of the states", "program": "our DFT code", "known_error": "In our tests on 61 crystals, our DFT code and VASP agreed within 0.05 eV on a centre and 1 point on a share nine times in ten, but another choice of orbitals often changes a share by 10 to 60% of itself, and typically moves a centre by 0.1 eV, or by 0.3 for an early metal's d and 0.7 for a metal's p."}, "notes": ["Our DFT code projects the states on free atoms' orbitals, made orthogonal by Löwdin's method, and our own script averages over energy, so counts and shares are approximate.", "A shell's centre is the mean energy of the middle 80% of its filled states, over all its element's atoms, and its marks are the means around their 10% and 90% points. Its count includes its share of the bonds, so a formally empty shell has one too.", "In our tests against measurement (in arXiv:1505.05245 and arXiv:2007.11150), r²SCAN put the d states of Zn and Cd 1.6 to 3.2 eV too high.", "Energies are from the Fermi level, and states are counted down to −17 eV. A shell may have gaps between its marks, so its centre is a mean and needn't be a level. Weight in a distant band can pull a mark far out, and the centre too.", "Densities of states are of both spins, and are converged to about 5%, except beside narrow peaks and in dips. Those at the Fermi level are averaged over about 0.1 eV, so beside a steep edge they take in its tail."], "caution": "Some of these results are doubtful; see the notes after them.", "values": {"filled_shells": {"Zn 3d": {"electrons_per_atom": 10.0, "centre_eV": -7.6, "lower_mark_eV": -7.7, "upper_mark_eV": -7.5}}, "states_at_the_fermi_level_per_eV_per_atom": 0.34, "mean_states_per_eV_per_atom_in_ranges_from_the_fermi_level": {"−1.5 to 0 eV": 0.33, "−0.3 to 0 eV": 0.33, "0 to 0.3 eV": 0.34, "0 to 1.5 eV": 0.36}, "shares_at_the_fermi_level_percent": {"the rest": 100}, "states_at_the_fermi_level_per_eV_per_atom_of_its_element": {"Zn 3d": 0.005}}, "structure": {"cell": {"a": 14.635, "b": 4.559, "c": 6.013, "beta": 103.82}, "sites": [["Mg", "2a", 0, 0, 0], ["Mg", "4i", 0.2036, 0, 0.659], ["Mg", "4i", 0.3733, 0, 0.1039], ["Mg", "4i", 0.4128, 0, 0.6356], ["Zn", "2c", 0, 0, 0.5], ["Zn", "4i", 0.1894, 0, 0.1808]], "relaxed_in": "r²SCAN", "starting_structure": "a calculated one from the Alexandria database"}, "ground_state": {"method": "r²SCAN", "program": "our DFT code", "energy_above_hull_meV_per_atom": 37, "magnetic_order": "none"}, "notes_on_the_results": {"notes": ["Within 1.5 eV of the Fermi level the density of states, per eV and atom and averaged over about 0.1 eV, is highest (0.40) at +0.80 eV. Within 1.5 eV of the Fermi level it is lowest (0.31) at −0.35 eV.", "The rest of the states lies in shells that aren't named, such as most elements' outer s, or in no orbital, as between the atoms. At the Fermi level it is so large that the named shells are a poor description. Most metals' empty p shells aren't projected on, so their neighbours' counts and shares take in part of that weight."]}, "run_times": {"this_property": ["Our DFT code, r²SCAN single point with density of states (10 atoms, 384 k-points, 2,475-point k-mesh for the density of states): 31 s on 16 vCPUs (AMD EPYC)."]}}